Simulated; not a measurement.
{"material": "ZrRu₂ on 3C-SiC(110)", "family": "contacts to silicon carbide", "design": {"semiconductor": "3C-SiC", "face": "(110)", "contact": "ZrRu2"}, "name": "ZrRu₂ on 3C-SiC(110)", "semiconductor": "3C-SiC", "semiconductor_face": "(110)", "contact": "ZrRu2", "contact_structure": "relaxed from COD 1539261", "contact_space_group": "P6_3/mmc", "spin": "none, so any magnetic order is left out", "terminating_element": null, "segregated_element": null, "method": "Periodic cells of alternating semiconductor and contact, each with two interfaces and its own orientation of the contact, which takes the strain. The learned potential PET-MAD chose each cell's endings and arrangement. Our DFT code then relaxed all but the semiconductor's middle in r²SCAN (PAW, 480 eV). A barrier joins r²SCAN's Fermi level to the bulk's HSE06 band edges through the electrostatic potential in that middle, with spin–orbit coupling in the valence edge. It and the interface energy are means of the cell's two interfaces. The interface energy is against the bulk semiconductor and the strained contact, whose strain energy is the learned potential's, at the chemical potentials given, which are in the middle of any range that is left free, and against the pure element for any added atoms. That with no reservoir has each cell at the potentials that favour it least, of those that the two crystals allow. A relaxation has settled once its forces are under 0.12 eV/Å and the next step promises under 0.03 eV, or once they are under 0.35 eV/Å and two steps have gained under 0.03 eV.", "check_against_measurements": {"summary": "This method failed its comparison with measurements on such contacts. Against 8 published barriers of cleanly laid or reacted contacts on bare 6H-SiC, it was 0.39 eV off (root mean square), and 0.18 eV too high on average. Seven more, on oxygen-covered 3C-SiC, were 0.71 eV too low. Over all 15, the difference between two contacts was 0.51 eV off, which is worse than the 0.41 eV of predicting none, and had the right sign in only 12 of 23 pairs that differ by 0.2 eV or more. Most compounds, and interface energies, are unchecked. The calculated gaps are 0.11 to 0.14 eV under the measured ones in Hara's thesis (Kyoto University). So these values are this method's, and aren't known to be a real contact's.", "properties": {}}, "notes": ["with one cell, the barrier is that of the arrangement found, and another search could give a different one", "every interface is clean and at 0 K; the search lets the outer 3 to 4 Å of each crystal mix, which for a reactive metal can take up most or all of the contact, as that may be only 11 Å thick", "the search is short and can miss the lowest arrangement, and the barriers have no image lowering or band bending", "the k-mesh is shifted to leave out the zone's centre, so states at a band's very edge aren't sampled; a negative barrier means that the Fermi level lies in the band, and its size is rough", "VASP supplied the band edges' small steps from the k-mesh to the true extrema, and the spin–orbit shift"], "electron_barrier_eV": 0.19, "hole_barrier_eV": 2.03, "hse06_band_gap_eV": 2.22, "interface_energy_J_per_m2": 1.7, "interface_energy_with_no_reservoir_J_per_m2": 2.19, "values_are": "means over the cells", "cells_without_a_result": 0, "barrier_standard_error_eV": 0.27, "barrier_standard_error_is": "from the 0.27 eV by which such a contact's cells usually scatter", "chemical_potentials_against_the_elements_eV": {"Si": -0.36, "C": -0.36, "Zr": -0.61, "Ru": -0.3}, "cells": [{"contact_face": "(0001)", "contact_strains_percent": [4.8, -6.9], "area_angstrom2": 67.0, "formula": "C72Ru39Si76Zr24", "electron_barrier_eV": 0.19, "hole_barrier_eV": 2.03, "interface_energy_J_per_m2": 1.7, "k_mesh": [6, 2, 1], "largest_force_eV_per_angstrom": 0.052, "relaxation_settled": true, "thickest_mixed_layer_angstrom": 0.0, "contact_atoms": 63, "contact_atoms_over_3.6_angstrom_from_the_semiconductors": 45, "structure_from_the_learned_potential": {"lattice_angstrom": [[3.079, 4.354, 0.0], [-9.236, 8.707, 0.0], [2.065, -0.181, 38.657]], "species": ["Ru", "Ru", "Ru", "Ru", "Ru", "Ru", "Ru", "Ru", "Ru", "Zr", "Zr", "Zr", "Ru", "Ru", "Ru", "Zr", "Zr", "Zr", "Si", "C", "C", "C", "Si", "C", "Si", "Si", "Si", "C", "Si", "C", "Si", "Si", "C", "C", "Si", "Si", "C", "C", "C", "Si", "Si", "Si", "C", "Si", "C", "Si", "C", "C", "C", "Si", "C", "C", "Si", "C", "Si", "Si", "Si", "Si", "C", "Si", "C", "Si", "C", "Si", "C", "Si", "C", "Si", "C", "Si", "C", "Si", "C", "Si", "C", "Si", "C", "Si", "C", "Si", "C", "Si", "C", "Si", "C", "Si", "C", "Si", "C", "Si", "C", "Si", "C", "Si", "C", "Si", "C", "Si", "C", "Si", "C", "Si", "C", "Si", "C", "Si", "C", "Si", "C", "Si", "C", "Si", "C", "Si", "C", "Si", "C", "Si", "C", "Si", "C", "Si", "C", "Si", "C", "Si", "C", "Si", "C", "Si", "C", "Si", "C", "Si", "C", "Si", "C", "C", "Si", "Si", "Si", "Si", "Si", "C", "C", "C", "C", "C", "Si", "C", "Si", "Si", "C", "Si", "C", "Si", "C", "Si", "C", "Si", "Si", "C", "Si", "C", "Si", "Si", "Zr", "Zr", "Zr", "Ru", "Ru", "Ru", "Zr", "Zr", "Zr", "Ru", "Ru", "Ru", "Ru", "Ru", "Ru", "Ru", "Ru", "Ru", "Zr", "Zr", "Zr", "Ru", "Ru", "Ru", "Zr", "Zr", "Zr", "Ru", "Ru", "Ru", "Ru", "Ru", "Ru", "Ru", "Ru", "Ru", "Zr", "Zr", "Zr", "Ru", "Ru", "Ru", "Zr", "Zr", "Zr"], "cartesian_positions_angstrom": [[-5.764, 5.49, -15.796], [0.252, 3.267, -15.734], [-6.786, 7.725, -15.71], [-3.328, 5.459, -15.82], [-0.745, 5.418, -15.815], [-1.802, 7.664, -15.775], [1.826, 5.442, -15.548], [-5.28, 9.89, -15.499], [-7.914, 9.732, -15.442], [-2.398, 3.301, -14.197], [-6.466, 11.751, -14.025], [-4.254, 7.817, -14.067], [-2.023, 6.138, -13.666], [-6.508, 6.343, -13.416], [-0.013, 2.017, -13.356], [0.281, 4.766, -13.209], [-4.644, 4.611, -12.848], [-7.215, 8.648, -12.512], [-5.02, 10.427, -11.707], [-3.137, 7.559, -11.713], [-6.091, 12.035, -11.585], [-3.126, 3.282, -11.528], [1.567, 2.358, -11.481], [-0.008, 3.32, -11.465], [-1.542, 2.301, -11.456], [-4.983, 6.928, -11.44], [-1.525, 6.463, -11.451], [-4.68, 5.464, -10.122], [-3.1, 8.677, -10.088], [-7.654, 9.762, -10.064], [0.008, 0.019, -10.045], [-3.095, 4.382, -10.027], [1.538, 5.451, -9.996], [-4.595, 9.778, -9.978], [-0.001, 4.372, -9.957], [-6.068, 8.663, -9.941], [-1.549, 5.421, -9.93], [-3.087, 7.609, -8.516], [-6.146, 11.981, -8.501], [-4.627, 6.512, -8.493], [-7.674, 10.878, -8.48], [-4.614, 10.885, -8.473], [-3.094, 3.285, -8.474], [-1.542, 2.191, -8.452], [0.015, 3.254, -8.454], [-1.543, 6.54, -8.436], [-6.157, 7.596, -8.428], [-4.62, 5.434, -6.952], [-7.691, 9.795, -6.942], [-3.087, 8.704, -6.95], [-4.621, 9.795, -6.935], [1.539, 5.447, -6.926], [0.0, 0.003, -6.939], [-1.537, 5.443, -6.914], [-3.077, 4.357, -6.924], [0.006, 4.354, -6.914], [-6.155, 8.706, -6.909], [-4.617, 10.883, -5.387], [-6.157, 7.616, -5.383], [-1.539, 6.533, -5.38], [-3.079, 3.267, -5.389], [-4.619, 6.527, -5.395], [-3.08, 7.62, -5.403], [-7.695, 10.885, -5.389], [-6.156, 11.975, -5.398], [-1.539, 2.179, -5.382], [0.002, 3.264, -5.385], [-6.157, 8.708, -3.848], [-4.618, 9.796, -3.848], [-3.079, 4.354, -3.848], [-1.539, 5.442, -3.848], [-3.079, 8.708, -3.848], [-4.618, 5.442, -3.848], [-9.236, 8.708, -3.848], [-7.696, 9.796, -3.848], [0.0, 4.354, -3.848], [1.539, 5.442, -3.848], [-4.618, 10.884, -2.309], [-6.157, 7.619, -2.309], [-1.539, 6.531, -2.309], [-3.079, 3.265, -2.309], [-4.618, 6.531, -2.309], [-3.079, 7.619, -2.309], [-7.696, 10.884, -2.309], [-6.157, 11.973, -2.309], [-1.539, 2.177, -2.309], [0.0, 3.265, -2.309], [-6.157, 8.708, -0.77], [-4.618, 9.796, -0.77], [-3.079, 4.354, -0.77], [-1.539, 5.442, -0.77], [-3.079, 8.708, -0.77], [-4.618, 5.442, -0.77], [-9.236, 8.708, -0.77], [-7.696, 9.796, -0.77], [0.0, 4.354, -0.77], [1.539, 5.442, -0.77], [-4.618, 10.884, 0.77], [-6.157, 7.619, 0.77], [-1.539, 6.531, 0.77], [-3.079, 3.265, 0.77], [-4.618, 6.531, 0.77], [-3.079, 7.619, 0.77], [-7.696, 10.884, 0.77], [-6.157, 11.973, 0.77], [-1.539, 2.177, 0.77], [0.0, 3.265, 0.77], [-6.157, 8.708, 2.309], [-4.618, 9.796, 2.309], [-3.079, 4.354, 2.309], [-1.539, 5.442, 2.309], [-3.079, 8.708, 2.309], [-4.618, 5.442, 2.309], [-9.236, 8.708, 2.309], [-7.696, 9.796, 2.309], [0.0, 4.354, 2.309], [1.539, 5.442, 2.309], [-4.618, 10.884, 3.848], [-6.157, 7.619, 3.848], [-1.539, 6.531, 3.848], [-3.079, 3.265, 3.848], [-4.618, 6.531, 3.848], [-3.079, 7.619, 3.848], [-7.696, 10.884, 3.848], [-6.157, 11.973, 3.848], [-1.539, 2.177, 3.848], [0.0, 3.265, 3.848], [-6.16, 8.704, 5.384], [-4.616, 9.789, 5.405], [-3.072, 4.352, 5.384], [-1.542, 5.449, 5.395], [-3.068, 8.717, 5.385], [-4.606, 5.45, 5.392], [-9.242, 8.699, 5.372], [-7.706, 9.782, 5.38], [-0.007, 4.352, 5.396], [1.539, 5.436, 5.401], [-6.174, 11.923, 6.89], [1.517, 2.158, 6.908], [-4.592, 6.555, 6.916], [-1.536, 6.544, 6.929], [-1.53, 2.163, 6.938], [-4.626, 10.869, 6.946], [-3.066, 3.256, 6.929], [-6.158, 7.595, 6.932], [-3.076, 7.666, 6.951], [-0.002, 3.26, 6.954], [-7.724, 9.732, 8.396], [-6.135, 12.988, 8.401], [-4.583, 5.474, 8.44], [-6.176, 8.696, 8.431], [-3.06, 4.359, 8.451], [-1.524, 5.436, 8.465], [-3.055, 8.78, 8.501], [1.567, 5.385, 8.513], [0.005, 4.347, 8.51], [-4.695, 9.841, 8.573], [-1.491, 6.606, 9.947], [-3.035, 3.273, 9.949], [-1.486, 2.289, 9.957], [-5.403, 11.104, 9.999], [-2.984, 7.689, 9.988], [-4.32, 6.41, 10.034], [0.077, 3.288, 10.044], [1.08, 1.682, 10.104], [-6.381, 7.717, 10.593], [2.004, 4.221, 11.082], [-4.212, 9.083, 11.349], [-2.681, 4.62, 11.747], [-6.713, 10.156, 11.873], [0.028, 6.251, 11.841], [-5.032, 6.126, 12.184], [-0.223, 2.805, 12.531], [-2.337, 7.486, 12.764], [-7.556, 7.467, 12.902], [1.337, 5.19, 13.896], [-1.209, 5.319, 14.059], [-6.959, 11.75, 14.101], [-8.435, 9.565, 14.241], [-3.304, 9.655, 14.338], [-3.788, 5.252, 14.336], [-2.739, 3.115, 14.254], [-5.822, 9.575, 14.361], [-4.819, 7.499, 14.395], [-0.231, 3.066, 15.702], [-7.414, 7.43, 15.947], [-2.247, 7.429, 15.873], [0.124, 5.905, 16.311], [-7.107, 10.36, 16.427], [-5.017, 5.986, 16.509], [-2.646, 4.505, 16.994], [2.425, 4.5, 16.931], [-4.716, 8.871, 17.114], [-0.112, 4.458, 18.557], [-7.318, 8.828, 18.594], [-2.16, 8.835, 18.652], [-1.642, 2.312, 18.499], [-5.768, 11.022, 18.663], [-3.692, 6.704, 18.674], [0.862, 2.329, 18.658], [-6.323, 6.713, 18.65], [-1.162, 6.705, 18.489], [-2.642, 4.54, 20.131], [2.465, 4.476, 20.142], [-4.754, 8.872, 20.285], [0.109, 5.981, 20.682], [-7.085, 10.255, 20.851], [-5.093, 5.987, 20.831], [-0.223, 3.029, 21.328], [-7.428, 7.426, 21.493], [-2.24, 7.503, 21.36]]}, "structure_relaxed_in_r2scan": {"lattice_angstrom": [[3.079, 4.354, 0.0], [-9.236, 8.707, 0.0], [1.951, -0.093, 38.674]], "species": ["Ru", "Ru", "Ru", "Ru", "Ru", "Ru", "Ru", "Ru", "Ru", "Zr", "Zr", "Zr", "Ru", "Ru", "Ru", "Zr", "Zr", "Zr", "Si", "C", "C", "C", "Si", "C", "Si", "Si", "Si", "C", "Si", "C", "Si", "Si", "C", "C", "Si", "Si", "C", "C", "C", "Si", "Si", "Si", "C", "Si", "C", "Si", "C", "C", "C", "Si", "C", "C", "Si", "C", "Si", "Si", "Si", "Si", "C", "Si", "C", "Si", "C", "Si", "C", "Si", "C", "Si", "C", "Si", "C", "Si", "C", "Si", "C", "Si", "C", "Si", "C", "Si", "C", "Si", "C", "Si", "C", "Si", "C", "Si", "C", "Si", "C", "Si", "C", "Si", "C", "Si", "C", "Si", "C", "Si", "C", "Si", "C", "Si", "C", "Si", "C", "Si", "C", "Si", "C", "Si", "C", "Si", "C", "Si", "C", "Si", "C", "Si", "C", "Si", "C", "Si", "C", "Si", "C", "Si", "C", "Si", "C", "Si", "C", "Si", "C", "Si", "C", "C", "Si", "Si", "Si", "Si", "Si", "C", "C", "C", "C", "C", "Si", "C", "Si", "Si", "C", "Si", "C", "Si", "C", "Si", "C", "Si", "Si", "C", "Si", "C", "Si", "Si", "Zr", "Zr", "Zr", "Ru", "Ru", "Ru", "Zr", "Zr", "Zr", "Ru", "Ru", "Ru", "Ru", "Ru", "Ru", "Ru", "Ru", "Ru", "Zr", "Zr", "Zr", "Ru", "Ru", "Ru", "Zr", "Zr", "Zr", "Ru", "Ru", "Ru", "Ru", "Ru", "Ru", "Ru", "Ru", "Ru", "Zr", "Zr", "Zr", "Ru", "Ru", "Ru", "Zr", "Zr", "Zr"], "cartesian_positions_angstrom": [[-5.597, 5.346, -15.692], [0.442, 3.151, -15.724], [-6.575, 7.611, -15.697], [-3.152, 5.294, -15.87], [-0.497, 5.276, -16.09], [-1.661, 7.505, -15.871], [2.003, 5.35, -15.537], [-5.108, 9.773, -15.508], [-7.703, 9.63, -15.381], [-2.369, 3.179, -14.163], [-6.358, 11.665, -14.004], [-4.016, 7.607, -13.981], [-1.722, 5.919, -13.855], [-6.441, 6.317, -13.393], [0.061, 1.916, -13.342], [0.382, 4.626, -13.313], [-4.578, 4.539, -12.76], [-7.19, 8.61, -12.498], [-5.011, 10.392, -11.698], [-3.224, 7.692, -11.572], [-6.09, 12.028, -11.585], [-3.158, 3.256, -11.581], [1.574, 2.339, -11.479], [-0.025, 3.265, -11.499], [-1.578, 2.236, -11.485], [-4.993, 6.931, -11.414], [-1.716, 6.428, -11.604], [-4.694, 5.487, -10.081], [-3.137, 8.73, -10.025], [-7.658, 9.765, -10.044], [0.002, 0.014, -10.046], [-3.12, 4.37, -10.054], [1.518, 5.431, -9.999], [-4.626, 9.821, -9.932], [-0.037, 4.367, -10.02], [-6.08, 8.687, -9.909], [-1.588, 5.434, -10.001], [-3.1, 7.624, -8.481], [-6.166, 11.997, -8.485], [-4.632, 6.526, -8.47], [-7.691, 10.892, -8.48], [-4.633, 10.912, -8.445], [-3.114, 3.277, -8.494], [-1.562, 2.186, -8.472], [-0.013, 3.261, -8.481], [-1.568, 6.535, -8.481], [-6.167, 7.608, -8.402], [-4.627, 5.436, -6.936], [-7.703, 9.805, -6.936], [-3.093, 8.708, -6.935], [-4.629, 9.805, -6.915], [1.523, 5.452, -6.929], [-0.014, 0.014, -6.937], [-1.551, 5.442, -6.936], [-3.09, 4.352, -6.94], [-0.011, 4.354, -6.935], [-6.163, 8.718, -6.899], [-4.622, 10.89, -5.382], [-6.161, 7.62, -5.375], [-1.546, 6.528, -5.393], [-3.086, 3.266, -5.393], [-4.622, 6.53, -5.391], [-3.085, 7.62, -5.392], [-7.703, 10.891, -5.39], [-6.162, 11.98, -5.394], [-1.547, 2.18, -5.388], [-0.006, 3.269, -5.39], [-6.157, 8.708, -3.848], [-4.618, 9.796, -3.848], [-3.079, 4.354, -3.848], [-1.539, 5.442, -3.848], [-3.079, 8.708, -3.848], [-4.618, 5.442, -3.848], [-9.236, 8.708, -3.848], [-7.696, 9.796, -3.848], [0.0, 4.354, -3.848], [1.539, 5.442, -3.848], [-4.618, 10.884, -2.309], [-6.157, 7.619, -2.309], [-1.539, 6.531, -2.309], [-3.079, 3.265, -2.309], [-4.618, 6.531, -2.309], [-3.079, 7.619, -2.309], [-7.696, 10.884, -2.309], [-6.157, 11.973, -2.309], [-1.539, 2.177, -2.309], [0.0, 3.265, -2.309], [-6.157, 8.708, -0.77], [-4.618, 9.796, -0.77], [-3.079, 4.354, -0.77], [-1.539, 5.442, -0.77], [-3.079, 8.708, -0.77], [-4.618, 5.442, -0.77], [-9.236, 8.708, -0.77], [-7.696, 9.796, -0.77], [0.0, 4.354, -0.77], [1.539, 5.442, -0.77], [-4.618, 10.884, 0.77], [-6.157, 7.619, 0.77], [-1.539, 6.531, 0.77], [-3.079, 3.265, 0.77], [-4.618, 6.531, 0.77], [-3.079, 7.619, 0.77], [-7.696, 10.884, 0.77], [-6.157, 11.973, 0.77], [-1.539, 2.177, 0.77], [0.0, 3.265, 0.77], [-6.157, 8.708, 2.309], [-4.618, 9.796, 2.309], [-3.079, 4.354, 2.309], [-1.539, 5.442, 2.309], [-3.079, 8.708, 2.309], [-4.618, 5.442, 2.309], [-9.236, 8.708, 2.309], [-7.696, 9.796, 2.309], [0.0, 4.354, 2.309], [1.539, 5.442, 2.309], [-4.618, 10.884, 3.848], [-6.157, 7.619, 3.848], [-1.539, 6.531, 3.848], [-3.079, 3.265, 3.848], [-4.618, 6.531, 3.848], [-3.079, 7.619, 3.848], [-7.696, 10.884, 3.848], [-6.157, 11.973, 3.848], [-1.539, 2.177, 3.848], [0.0, 3.265, 3.848], [-6.164, 8.704, 5.391], [-4.621, 9.791, 5.4], [-3.076, 4.358, 5.386], [-1.544, 5.452, 5.387], [-3.072, 8.718, 5.39], [-4.611, 5.454, 5.39], [-9.242, 8.703, 5.376], [-7.706, 9.786, 5.377], [-0.007, 4.357, 5.396], [1.538, 5.44, 5.392], [-6.177, 11.933, 6.89], [1.515, 2.166, 6.91], [-4.6, 6.557, 6.928], [-1.538, 6.548, 6.928], [-1.534, 2.175, 6.93], [-4.631, 10.873, 6.947], [-3.073, 3.267, 6.926], [-6.165, 7.601, 6.937], [-3.08, 7.668, 6.948], [-0.004, 3.268, 6.942], [-7.729, 9.747, 8.388], [-6.14, 13.008, 8.403], [-4.594, 5.484, 8.449], [-6.193, 8.695, 8.461], [-3.067, 4.359, 8.468], [-1.529, 5.436, 8.442], [-3.057, 8.784, 8.501], [1.559, 5.404, 8.476], [0.004, 4.357, 8.5], [-4.702, 9.846, 8.562], [-1.519, 6.569, 9.952], [-3.05, 3.263, 9.947], [-1.486, 2.29, 9.946], [-5.392, 11.087, 10.029], [-2.995, 7.69, 9.992], [-4.309, 6.387, 10.083], [0.077, 3.297, 10.031], [1.047, 1.659, 10.114], [-6.401, 7.792, 10.672], [1.995, 4.192, 11.055], [-4.136, 9.124, 11.338], [-2.715, 4.556, 11.81], [-6.729, 10.082, 11.862], [0.016, 6.27, 11.787], [-5.09, 6.158, 12.199], [-0.197, 2.787, 12.532], [-2.394, 7.445, 12.737], [-7.677, 7.435, 12.967], [1.412, 5.154, 13.715], [-1.166, 5.309, 14.036], [-7.0, 11.719, 14.231], [-8.452, 9.528, 14.397], [-3.299, 9.67, 14.387], [-3.766, 5.212, 14.33], [-2.7, 3.086, 14.223], [-5.831, 9.553, 14.361], [-4.797, 7.5, 14.429], [-0.196, 3.056, 15.728], [-7.377, 7.397, 16.005], [-2.238, 7.391, 15.841], [0.18, 5.861, 16.25], [-7.041, 10.322, 16.507], [-5.018, 5.936, 16.521], [-2.644, 4.48, 16.965], [2.475, 4.477, 16.969], [-4.664, 8.829, 17.149], [-0.134, 4.374, 18.496], [-7.27, 8.771, 18.664], [-2.107, 8.779, 18.67], [-1.609, 2.265, 18.449], [-5.704, 10.978, 18.714], [-3.642, 6.681, 18.692], [0.922, 2.289, 18.726], [-6.268, 6.647, 18.711], [-1.133, 6.644, 18.373], [-2.61, 4.483, 20.131], [2.504, 4.464, 20.12], [-4.679, 8.824, 20.322], [0.061, 5.954, 20.591], [-6.984, 10.198, 20.896], [-5.032, 5.915, 20.892], [-0.152, 2.988, 21.321], [-7.367, 7.395, 21.525], [-2.207, 7.444, 21.416]]}}], "notes_on_the_results": {"notes": ["the search could add or remove atoms at the chemical potentials given, as if from a reservoir, and the interface energy includes what that gained; had the two crystals been their only source, with pure elements left over, the same cells would give 2.19 J/m², or less if those elements reacted in turn"]}, "run_times": ["structure search with the learned potential PET-MAD (211 atoms): 1,125 s on 16 vCPUs (AMD EPYC).", "r²SCAN relaxation in our DFT code (211 atoms): 541 s on 16 vCPUs (Intel Xeon).", "r²SCAN single point in our DFT code (211 atoms): 1,794 s on 16 vCPUs (Intel Xeon)."]}